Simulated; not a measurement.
{"reaction": "PMe2(NH2) → PMe2 + NH2", "what": "Loss of NH2 from aminodimethylphosphine as a radical, in the gas", "ligands": {"Me": "methyl", "NH2": "amido"}, "about": "Each species is calculated as one uncharged molecule in vacuum, in its lowest form found, whatever its form in a real solid, liquid or vapour. Molecules are chosen to fill series, and some have never been made.", "series": ["Loss of NH2 from MMe2(NH2) as a radical, in the gas", "Loss of X from PMe2X as a radical, in the gas", "Loss of NH2 from P(NH2)Z2 as a radical, in the gas"], "method": {"program": "The DFT code, in Gaussian basis sets, with all electrons and scalar relativity (X2C).", "structures": "Shapes, conformers and spins were searched with the learned potential OrbMol-v2. The lowest few of each spin were then relaxed in PBE0-D3(BJ), which also gave the harmonic vibrations. That used x2c-TZVPPall on C and H, and the energies' basis on other atoms.", "energies": "Single points on those structures, each with a search for lower electronic states, in x2c-TZVPPall (quadruple zeta from K on) with added diffuse functions, and with no counterpoise correction. Open shells are unrestricted, and so is a singlet where that lowers it. Each species has the spin that is lowest in ωB97M-V, which is the main method. ωB97M(2) is a double hybrid.", "CCSD(T)": "On restricted Hartree–Fock orbitals, in x2c-TZVPPall, plus MP2's change on going to x2c-QZVPPall with added diffuse functions. Hf to Hg instead have cc-pwCVTZ-PP and cc-pwCVQZ-PP, with core potentials. The valence is correlated, with any shells just under it, and the rest is frozen. It isn't extrapolated to a complete basis.", "thermal_terms": "An ideal gas at 1 bar, of rigid rotors with PBE0-D3(BJ)'s unscaled harmonic vibrations. The entropy of modes under about 100 cm⁻¹ is damped by Grimme's formula. Only one conformer counts, so entropies and free energies of floppy molecules are rough. All the methods share these terms, and the spin–orbit shift.", "charges_and_bond_orders": "Intrinsic charges and spin populations come from the DFT code's own form of intrinsic atomic orbitals, and bond orders are Wiberg–Mayer indices in similar orbitals.", "spin_orbit_coupling": "Only degenerate radicals' first-order lowering is counted, from their PBE0 orbitals, or for a free atom from the DFT code's built-in PBE atom."}, "check_against_measurements": "This reaction counts as unchecked, as the check had too few cases like it. On 36 measured main-group bond enthalpies (nearly all to H, halogens or alkyls, and none of them to Ga or In), ωB97M-V is off by a mean of 10 kJ/mol (3.1%), and passes the marks that were set beforehand.", "check_of_the_search": "Of 139 random reactions that were searched again, with 2.5 times the effort and other random starts, 0 of 263 species and 2 of 32 saddles came out over 4 kJ/mol lower. The largest fall in a barrier was 41 kJ/mol (13%). The reaction enthalpies moved by a mean of 0.1 kJ/mol (0.04%). That leaves out 1 whose repeat hadn't ended.", "products_less_reactants": {"enthalpy_at_298_K_kJ_per_mol": {"ωB97M-V": 345.7, "PBE0-D3(BJ)": 329.0, "r²SCAN-D4": 314.4, "ωB97M(2)": 346.5, "CCSD(T)": 335.1}, "agreement": "The 5 values agree on its sign. They span 32 kJ/mol, or 9% of ωB97M-V's.", "its_parts_kJ_per_mol": {"ωB97M-V electronic energy": 362.9, "spin–orbit shift": 0.0, "PBE0-D3(BJ) zero-point energy": -23.3, "heating to 298 K": 6.1}, "PBE0-D3(BJ)_entropy_at_298_K_J_per_mol_K": 160, "ωB97M-V_Gibbs_energy_at_1_bar_kJ_per_mol": {"298 K": 298, "500 K": 266, "700 K": 234}, "D3(BJ)_dispersion's_part_of_PBE0's_value_kJ_per_mol": 6.6}, "the_broken_bond_in_PBE0-D3(BJ)": {"ligand": "NH2", "distances_Å": {"P–N": 1.705}, "bond_order": 0.95, "relaxed_force_constant_N_per_m": 343, "ligand's_intrinsic_charge_e": -0.3, "ligand's_Bader_charge_e": -0.71, "electronic_energy_to_part_the_unrelaxed_fragments_kJ_per_mol": 350, "their_relaxation_afterwards_kJ_per_mol": {"the rest": -1, "the ligand": -4}}, "ceilings_on_the_rate": {"method": "A rough ceiling, as no path was searched: the equilibrium constant, times the rate at which the two products would rejoin if every collision of hard spheres 5 Å across did so, and at most kT/h. A barrier to rejoining, a change of spin or the need to line up makes the real rate lower, perhaps by powers of ten. It's the forward rate alone, in the high-pressure limit, so a small molecule at a reactor's pressure can be far slower, and a surface far faster. The rates aren't checked against measurements, and an error of 10 kJ/mol changes one 8-fold at 300 °C. The methods share their entropies, whose error can be tenfold too, and isn't in the spread.", "200 °C": {"log10_of_the_rate_per_s": {"ωB97M-V": -19.8, "PBE0-D3(BJ)": -17.9, "r²SCAN-D4": -16.3, "ωB97M(2)": -19.9, "CCSD(T)": -18.6}, "spread_across_methods_in_powers_of_ten": 3.6, "in_ωB97M-V": {"set_by": "the products' parting", "ΔH_kJ_per_mol": 346, "log10_of_the_prefactor_of_exp(−ΔH/RT)_per_s": 18.4}}, "300 °C": {"log10_of_the_rate_per_s": {"ωB97M-V": -13.2, "PBE0-D3(BJ)": -11.6, "r²SCAN-D4": -10.3, "ωB97M(2)": -13.2, "CCSD(T)": -12.2}, "spread_across_methods_in_powers_of_ten": 2.9, "in_ωB97M-V": {"set_by": "the products' parting", "ΔH_kJ_per_mol": 345, "log10_of_the_prefactor_of_exp(−ΔH/RT)_per_s": 18.3}}, "400 °C": {"log10_of_the_rate_per_s": {"ωB97M-V": -8.5, "PBE0-D3(BJ)": -7.2, "r²SCAN-D4": -6.1, "ωB97M(2)": -8.6, "CCSD(T)": -7.7}, "spread_across_methods_in_powers_of_ten": 2.5, "in_ωB97M-V": {"set_by": "the products' parting", "ΔH_kJ_per_mol": 344, "log10_of_the_prefactor_of_exp(−ΔH/RT)_per_s": 18.2}}}, "species": [{"species": "PMe2(NH2)", "name": "aminodimethylphosphine", "formula": "C2H8NP", "spin": "singlet", "starts_relaxed": {"by the learned potential": 24, "by DFT, until clearly higher": 1}, "in_PBE0-D3(BJ)": {"bonds_to_the_centre": [{"ligand": "Me", "count": 2, "distances_Å": {"P–C": 1.833}, "bond_order": 0.96, "relaxed_force_constant_N_per_m": 295, "ligand's_intrinsic_charge_e": -0.2}, {"ligand": "NH2", "count": 1, "distances_Å": {"P–N": 1.705}, "bond_order": 0.95, "relaxed_force_constant_N_per_m": 343, "ligand's_intrinsic_charge_e": -0.3}], "angles_degrees": {"C–P–C": [98], "C–P–N": [99, 104]}, "centre's_charge_e": {"intrinsic": 0.72, "Bader": 1.78}, "dipole_moment_D": 1.66, "highest_filled_level_eV": -6.45, "orbital_gap_eV": 6.21, "zero_point_energy_kJ_per_mol": 266.8, "entropy_at_298_K_J_per_mol_K": 327, "strongest_harmonic_infrared_bands_[cm⁻¹,km/mol]": [[484, 168], [870, 41], [1593, 29], [3032, 34], [3680, 29]], "atoms_Å": "P 0.000 0.000 0.000; C 0.014 1.319 -1.273; H -0.618 2.146 -0.945; H 1.023 1.700 -1.456; H -0.389 0.923 -2.205; C 0.873 0.919 1.336; H 1.815 1.353 0.987; H 1.079 0.245 2.169; H 0.234 1.724 1.705; N 1.200 -1.024 -0.645; H 2.153 -0.689 -0.693; H 1.165 -1.976 -0.319"}}, {"species": "PMe2", "name": "dimethylphosphorus", "formula": "C2H6P", "spin": "doublet", "⟨S²⟩_in_ωB97M-V": 0.753, "starts_relaxed": {"by the learned potential": 16, "by DFT, until clearly higher": 1}, "in_PBE0-D3(BJ)": {"bonds_to_the_centre": [{"ligand": "Me", "count": 2, "distances_Å": {"P–C": 1.839}, "bond_order": 1.02, "relaxed_force_constant_N_per_m": 285, "ligand's_intrinsic_charge_e": -0.17}], "angles_degrees": {"C–P–C": [98]}, "centre's_charge_e": {"intrinsic": 0.34, "Bader": 1.01}, "centre's_intrinsic_spin_population": 0.97, "dipole_moment_D": 1.52, "highest_filled_level_eV": -5.94, "orbital_gap_eV": 3.81, "zero_point_energy_kJ_per_mol": 193.1, "entropy_at_298_K_J_per_mol_K": 293, "strongest_harmonic_infrared_bands_[cm⁻¹,km/mol]": [[718, 21], [967, 27], [1459, 22], [3030, 22], [3103, 15]], "atoms_Å": "P 0.000 0.000 0.000; C 0.549 -0.385 -1.713; H -0.306 -0.633 -2.349; H 1.062 0.476 -2.142; H 1.233 -1.237 -1.720; C -0.792 -1.613 0.393; H -1.197 -1.593 1.405; H -0.068 -2.429 0.323; H -1.608 -1.826 -0.304"}}, {"species": "NH2", "name": "aminyl radical", "formula": "H2N", "smiles": "[NH2]", "spin": "doublet", "⟨S²⟩_in_ωB97M-V": 0.753}], "run_times": ["search over shapes, conformers and spins, with the learned potential OrbMol-v2, 3 runs (3 to 12 atoms): 13 to 23 s each on 4 vCPUs (AMD EPYC).", "PBE0-D3(BJ) relaxations and vibrations, in the DFT code, 3 runs (3 to 12 atoms): 11 to 74 s each on 4 vCPUs (AMD EPYC).", "single points in four functionals, with PBE0's charges and bond orders, in the DFT code, 3 runs (3 to 12 atoms): 13 to 81 s each on 4 vCPUs (AMD EPYC).", "CCSD(T) in a triple-zeta basis, and MP2 in a quadruple-zeta one, in the DFT code, 2 runs (9 to 12 atoms): 36 to 37 s each on 8 vCPUs (AMD EPYC).", "CCSD(T) in a triple-zeta basis, and MP2 in a quadruple-zeta one, in the DFT code (3 atoms): 6 s on 4 vCPUs (AMD EPYC).", "PBE0-D3(BJ) single points of the two unrelaxed fragments, in the DFT code (9 atoms): 5 s on 4 vCPUs (AMD EPYC)."]}